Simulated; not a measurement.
{"formula": "YMgScS4", "space_group": "Imma", "property": "Seebeck coefficient against doping and temperature", "of": {"carriers": "holes"}, "method": {"name": "Boltzmann equation at a constant relaxation time, on r²SCAN's bands with spin–orbit coupling", "program": "The DFT code and BoltzTraP2 26.3.1", "known_error": "In our only tests with gaps over 1 eV in r²SCAN, on three oxides and TiCoSb, whose gaps reach 2.2 eV, it fell short of all 14 measured coefficients, typically by a third."}, "notes": ["BoltzTraP2 interpolated the bands from 121 k-points that symmetry leaves distinct, and misses further points near the edges by about 1 meV.", "Each mass is that of one parabolic band with as many holes and the same conductivity or Seebeck coefficient.", "The values without an axis are for grains of all orientations side by side.", "While one sign of carrier conducts, the coefficient depends on how the relaxation time changes with energy, and not on its length. The second set of values has scattering in proportion to the density of states, which in doped crystals missed measurements by more, nearly always falling short, and sometimes had the wrong sign.", "Doping only moves the Fermi level in the static crystal's bands, which is crude at 10²¹ per cm³. Phonon drag and polarons are left out, and whether the crystal can be so doped or so heated isn't calculated.", "The remaining notes are on the crystal's structure and ground state.", "The gap in r²SCAN is typically 20 to 30% too narrow, by our tests."], "caution": "Some of these results are doubtful; see the notes after them.", "values": {"net_doping_per_cm3": [1e+18, 1e+19, 1e+20, 1e+21], "seebeck_coefficient_microvolt_per_K": {"300 K": [571, 376, 198, 80], "600 K": [695, 497, 305, 140], "900 K": [755, 557, 361, 177]}, "seebeck_coefficient_with_scattering_by_density_of_states_microvolt_per_K": {"300 K": [472, 280, 120, 35], "600 K": [599, 402, 215, 74], "900 K": [670, 472, 278, 112]}, "seebeck_coefficient_by_axis_microvolt_per_K": {"a": {"300 K": [557, 362, 189, 79], "600 K": [687, 489, 298, 137], "900 K": [749, 551, 355, 172]}, "b": {"300 K": [588, 392, 209, 82], "600 K": [704, 506, 313, 143], "900 K": [762, 564, 367, 182]}, "c": {"300 K": [576, 380, 200, 81], "600 K": [696, 499, 306, 140], "900 K": [756, 558, 361, 177]}}, "conductivity_over_relaxation_time_1e18_per_ohm_m_s": {"300 K": [0.022, 0.22, 2.1, 19], "600 K": [0.02, 0.2, 1.9, 18], "900 K": [0.018, 0.18, 1.7, 16]}, "conductivity_over_relaxation_time_by_axis_1e18_per_ohm_m_s": {"a": {"300 K": [0.027, 0.27, 2.4, 20], "600 K": [0.022, 0.22, 2.1, 19], "900 K": [0.019, 0.19, 1.9, 17]}, "b": {"300 K": [0.018, 0.18, 1.8, 18], "600 K": [0.017, 0.17, 1.7, 16], "900 K": [0.016, 0.16, 1.6, 15]}, "c": {"300 K": [0.022, 0.22, 2.1, 19], "600 K": [0.02, 0.2, 2.0, 18], "900 K": [0.018, 0.18, 1.8, 16]}}, "fermi_level_below_the_valence_band_top_eV": {"300 K": [-0.1, -0.04, 0.03, 0.16], "600 K": [-0.27, -0.15, -0.02, 0.14], "900 K": [-0.47, -0.29, -0.11, 0.1]}, "conductivity_mass_in_electron_masses": {"300 K": [1.3, 1.3, 1.3, 1.5], "600 K": [1.4, 1.4, 1.5, 1.6], "900 K": [1.6, 1.6, 1.6, 1.8]}, "seebeck_mass_in_electron_masses": {"300 K": [1.8, 1.9, 2.0, 2.8], "600 K": [2.4, 2.4, 2.5, 2.8], "900 K": [2.5, 2.5, 2.6, 2.6]}, "highest_power_factor_over_relaxation_time_1e10_W_per_m_K2_s": {"300 K": 12, "600 K": 35, "900 K": 50}, "doping_at_that_power_factor_per_cm3": {"300 K": 9e+20, "600 K": 1e+21, "900 K": 1e+21}, "seebeck_coefficient_at_that_power_factor_microvolt_per_K": {"300 K": 87, "600 K": 140, "900 K": 177}, "with_a_coefficient_of_at_least_100_microvolt_per_K": {"highest_power_factor_over_relaxation_time_1e10_W_per_m_K2_s": {"300 K": 12}, "doping_at_that_power_factor_per_cm3": {"300 K": 6e+20}, "seebeck_coefficient_at_that_power_factor_microvolt_per_K": {"300 K": 101}}, "gap_of_these_bands_eV": 2.06}, "structure": {"cell": {"a": 7.642, "b": 7.774, "c": 10.908}, "sites": [["Y", "4a", 0, 0, 0], ["Mg", "4e", 0, 0.25, 0.6256], ["Sc", "4c", 0.25, 0.25, 0.25], ["S", "8h", 0, 0.0197, 0.2496], ["S", "8i", 0.246, 0.25, 0.0124]], "relaxed_in": "r²SCAN", "starting_structure": "a calculated one from the Alexandria database"}, "ground_state": {"method": "r²SCAN", "program": "dft", "energy_above_hull_meV_per_atom": 16, "magnetic_order": "none"}, "notes_on_the_results": {"notes": ["The bands have a gap of 2.06 eV, against a gap of 2.08 eV without spin–orbit coupling.", "Within 0.3 eV of their top, the valence bands have maxima at Γ (one valley), at Γ (one valley, 0.02 eV lower) and at Γ (one valley, 0.11 eV lower).", "The highest power factor is sought among the dopings of 10¹⁷ to 10²¹ per cm³ that give the coefficient the carriers' own sign, and leave the Fermi level within 0.5 eV of the gap. At 600 and 900 K it is still rising at one of those limits. At 300 K its coefficient is under 100 μV/K in size, so the carriers' own conduction of heat would leave a poor thermoelectric."]}, "run_times": {"this_property": ["r²SCAN+SOC single point with band energies, 3 runs (14 atoms, 3×3×3 k-mesh): from 14 s (bands at 27 k-points) to 25 s (bands at 83 k-points) on 16 vCPUs (AMD EPYC), summing to 53 s.", "BoltzTraP2, band interpolation and Boltzmann transport (14 atoms, 10 bands, 121 irreducible k-points): 6 s on 4 vCPUs (AMD EPYC).", "BoltzTraP2, band interpolation and search for valleys (14 atoms, 10 bands, 121 irreducible k-points): 3 s on 4 vCPUs (AMD EPYC).", "Together these used 15 vCPU-minutes."]}}